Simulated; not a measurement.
{"formula": "C18H10Cd2N4O12", "space_group": "C2/m", "property": "band gap", "method": {"name": "HSE06, without phonons or spin–orbit coupling, but for the values that name the coupling", "program": "dft", "known_error": "In our tests on 150 semiconductors to which it gave 1 to 4 eV, HSE06 missed the measured gap by 0.3 eV on average, and was up to about 1 eV too narrow in ionic ones."}, "notes": ["Coordinates of k are in the reciprocal axes of the conventional cell."], "structure": {"cell": {"a": 11.062, "b": 7.627, "c": 11.834, "beta": 107.58}, "sites": [["Cd", "4i", 0.0698, 0, 0.2846], ["C", "4i", 0.0689, 0, 0.0059], ["C", "4i", 0.2255, 0, 0.9169], ["C", "4i", 0.2738, 0, 0.1253], ["C", "4i", 0.3167, 0, 0.0268], ["C", "4i", 0.3516, 0, 0.4902], ["C", "8j", 0.0844, 0.4045, 0.3081], ["C", "8j", 0.1171, 0.3471, 0.4315], ["O", "4i", 0.1182, 0, 0.6562], ["O", "4i", 0.3076, 0, 0.3803], ["O", "8j", 0.0593, 0.3022, 0.2222], ["O", "8j", 0.1167, 0.1898, 0.4596], ["N", "4i", 0.1017, 0, 0.9064], ["N", "4i", 0.1505, 0, 0.1152], ["H", "4i", 0.2493, 0, 0.8346], ["H", "4i", 0.3375, 0, 0.2149], ["H", "4i", 0.4171, 0, 0.0369], ["H", "8j", 0.1161, 0.0984, 0.6026]], "relaxed_in": "r²SCAN+rVV10", "starting_structure": "a measured one from the Crystallography Open Database"}, "values": {"band_gap_eV": 2.58, "gap_type": "direct", "valence_top_at": "zone-boundary point k = (1, 0, −0.5)", "conduction_bottom_at": "zone-boundary point k = (1, 0, −0.5)", "least_direct_gap_eV": 2.58, "band_gap_with_spin_orbit_eV": 2.58}, "ground_state": {"method": "r²SCAN+rVV10", "program": "dft", "energy_above_hull_meV_per_atom": 261, "band_gap_eV": 1.99, "magnetic_order": "none"}, "notes_on_the_results": {"notes": ["Spin–orbit coupling doesn't change the gap in r²SCAN on this structure, and so is taken not to change HSE06's."]}, "run_times": {"this_property": ["HSE06 single point with band energies (46 atoms, 24 k-points, bands at 5 k-points): 59 s on 16 vCPUs (AMD EPYC).", "r²SCAN single point, 2 runs (46 atoms): 10 s (24 k-points) and 16 s (96 k-points) on 16 vCPUs (AMD EPYC).", "r²SCAN single point with band energies, 3 runs (46 atoms, 24 k-points): from 11 s (bands at 8 k-points) to 19 s (bands at 56 k-points) on 16 vCPUs (AMD EPYC), summing to 42 s.", "r²SCAN+SOC single point with band energies (46 atoms, 24 k-points, with a search for the band edges over many further k-points): 30 s on 16 vCPUs (AMD EPYC).", "Together these used 42 vCPU-minutes.", "Of these, the runs added for a study of the band edges with spin–orbit coupling (methods run: r²SCAN, r²SCAN+SOC) used 26 vCPU-minutes.", "A calculation may also rest on runs that weren't added for it."]}}